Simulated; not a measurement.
{"formula": "CdGa4Sb4Se", "space_group": "R3m", "property": "point defect", "of": {"defect": "Mn on Ga's site", "site": ["Ga", "3a", 0, 0, 0.3986]}, "method": {"name": "HSE06 supercell at one k-point, with the atoms held where r²SCAN+rVV10 left them after a search in PBEsol, and corrected for its size", "program": "VASP 6.6.1, with our DFT code for the band gap and the permittivities, and pydefect 0.10.1 for the correction", "known_error": "Twelve levels of V to Ni in five semiconductors, none an oxide or halide, lay 0.2 eV too near the valence band on average and up to 0.75."}, "notes": ["Where Mn has a partly filled d or f shell, its levels are less sure, since its structures and spins come from semilocal functionals, and a hybrid too can misplace such a shell.", "Only the nearest neighbours are listed, so longer bonds may be left out.", "The remaining notes are on the crystal's structure and ground state.", "The ground state's two gaps alone don't show whether spin–orbit coupling has inverted the bands.", "With spin–orbit coupling a gap in r²SCAN+rVV10 is usually too narrow, unless the bands are inverted, so it needn't be nearer the real one than the gap without."], "caution": "Some of these results are doubtful; see the notes after them.", "structure": {"cell": {"a": 4.312, "c": 53.007}, "sites": [["Cd", "3a", 0, 0, 0], ["Ga", "3a", 0, 0, 0.1981], ["Ga", "3a", 0, 0, 0.3986], ["Ga", "3a", 0, 0, 0.5979], ["Ga", "3a", 0, 0, 0.7982], ["Sb", "3a", 0, 0, 0.1481], ["Sb", "3a", 0, 0, 0.5479], ["Sb", "3a", 0, 0, 0.7481], ["Sb", "3a", 0, 0, 0.9478], ["Se", "3a", 0, 0, 0.3526]], "relaxed_in": "r²SCAN+rVV10", "starting_structure": "a calculated one, made by putting other elements into a structure from the Materials Project or the Crystallography Open Database and relaxing it with the learned potential PET-OMat"}, "values": {"host_band_gap_eV": 0.8, "stable_charges": [0, -1], "further_charges_may_be_stable": true, "transition_levels": [{"charges": "0/-1", "above_valence_band_eV": null, "below_conduction_band_eV": null}]}, "ground_state": {"method": "r²SCAN+rVV10", "program": "our DFT code", "energy_above_hull_meV_per_atom": 7, "magnetic_order": "none"}, "notes_on_the_results": {"notes": ["Charges from +4 to −2 were calculated, in a supercell of 70 atoms whose images lie 11.4 Å apart. There, at one mean-value k-point, away from Γ, VASP relaxed 36 defect structures with PBEsol, and then, with r²SCAN+rVV10, the best at each charge that the defect held. A relaxation stops, often at its first step in the second functional, once it is predicted to gain under 4 meV more in the first or 8 meV in the second, and that gain is counted. One that runs out of steps may have up to 50 meV left. The size correction (after Kumagai and Oba) uses a static permittivity of 13.3, from our DFT code's perturbation theory with r²SCAN. That functional gives this crystal a direct gap of only 0.47 eV, so the permittivity is a rough one, from a coarse k-mesh that avoids the points of high symmetry. Of three sites it is on the one that is lowest at a charge of +4, by 0.44 and 0.46 eV in PBEsol. Its other charges were started only there, and on another site its levels may differ. Of the four sites that Ga has, only three were calculated.", "VASP then ran HSE06 on two of the defect's structures and on the perfect cell, with the atoms held. Those are the states that were stable in r²SCAN or might become so, with any other spin that lay lowest in PBEsol but that neither of the two could hold, and the hybrid hasn't tested any other charge. The valence-band top is the perfect cell's highest level, moved by r²SCAN's step from its k-point to the true top, and the gap of 0.8 eV is HSE06's by our DFT code. These values leave out spin–orbit coupling, which narrows the ground state's gap by 0.21 eV.", "As the Fermi level rises through the gap, the defect's charge goes from 0 to −1. (0/−1) isn't settled: at a charge of 0, a further hole may well be held like the one before it, but this method can't show by how much. It isn't known whether the defect can turn positive.", "Counting from the valence-band top, the study from r²SCAN+rVV10's energies, in the same gap, has (0/−1) not settled.", "At a charge of −1, with five unpaired electrons and 96% of the atoms' spin on one Mn, it has 1 Se at 2.44 Å and 3 Sb at 2.68 Å, where Ga had 1 Se at 2.44 Å and 3 Sb at 2.63 Å.", "These further numbers aren't settled. By HSE06's own states, at 0 and −1, (0/−1) lies 0.01 eV inside the valence band. The energy of so spread a hole depends on the cell. At its one k-point, the perfect crystal's highest filled level lies 0.28 eV below the valence-band top, and the hole gains up to 0.07 eV by exchange with itself.", "The remaining notes are on the crystal's structure and ground state.", "In r²SCAN+rVV10, a gap as narrow as this crystal's is often half the real one, or less."]}, "run_times": {"this_property": ["Our DFT code, r²SCAN single point, 2 runs (10 atoms): 5 s (49 k-points) and 10 s (169 k-points) on 4 vCPUs (AMD EPYC 9R45).", "Our DFT code, r²SCAN single point with band energies, 2 runs (10 atoms, 100 k-points): 11 s (bands at 20 k-points) and 19 s (bands at 55 k-points) on 4 vCPUs.", "Our DFT code, HSE06 single point with band energies (10 atoms, 64 k-points, bands at 3 k-points): 2.7 min on 16 vCPUs (AMD EPYC).", "Our DFT code, r²SCAN single point with band energies (10 atoms, 100 k-points, bands at 4 k-points): 11 s on 4 vCPUs (AMD EPYC).", "Our DFT code, r²SCAN DFPT permittivity and Born charges with their ground state (10 atoms, 25 k-points): 5.5 min on 4 vCPUs (AMD EPYC).", "Our DFT code, r²SCAN DFPT Γ-point phonons with their ground state (10 atoms, 25 k-points): 6.0 min on 16 vCPUs (AMD EPYC).", "pydefect, finite-size charge corrections, 32 runs: 2 to 4 s each on 4 vCPUs, summing to 76 s.", "Its runs, timed or not, include those on the perfect crystal, and the semilocal search for the defect's structures."]}}